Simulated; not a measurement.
{"formula": "FePdPt2O6", "space_group": "Cmmm", "property": "orbital make-up of the electronic states", "method": {"name": "r²SCAN+U (U = 2.5 eV on Fe), with Löwdin's projections of the states", "program": "our DFT code", "known_error": "In our tests on eleven compounds of Cr to Ni, VASP's U, which acts on other orbitals than our DFT code's, gave the d states 1 to 9 points more of the valence edge, in one made the lowest empty state another band's, and moved the d states' centre up by up to 0.4 eV and the anion's p down by up to 0.6 in the five where those were compared, while another choice of orbitals often changes a share by 10 to 60% of itself."}, "notes": ["Our DFT code projects the states on free atoms' orbitals, made orthogonal by Löwdin's method, and our own script averages over energy, so counts and shares are approximate.", "A shell's centre is the mean energy of the middle 80% of its filled states, over all its element's atoms, and its marks are the means around their 10% and 90% points. Its count includes its share of the bonds, so a formally empty shell has one too.", "What a shell has below the lowest energy that is counted, as in the 2s bands of N, O and F, is left out, so its count can be short.", "Energies are from the valence-band top, and states are counted down to −12 eV. A shell may have gaps between its marks, so its centre is a mean and needn't be a level. Weight in a distant band can pull a mark far out, and the centre too.", "The U lowers the filled states of the shell that it acts on and raises the empty ones, so these figures depend on its size.", "The shares of the highest filled and the lowest empty state are means over any states that are degenerate with them. Those within 0.3 eV can differ, since a flatter band nearby can outweigh that state.", "The rest of the states lies in shells that aren't named, such as most elements' outer s, or in no orbital, as between the atoms. Most metals' empty p shells aren't projected on, so their neighbours' counts and shares take in part of that weight.", "These states are calculated without spin–orbit coupling, which would split Pt 5d.", "The remaining notes are on the crystal's structure and ground state.", "In our tests on oxides, the gap in r²SCAN with a U missed measured ones by 0.5 eV on average, and was about as often too wide as too narrow.", "r²SCAN+U can choose the wrong magnetic order, or give one to a crystal that really has none."], "caution": "The crystal's structure or ground state is in some doubt; see the notes after the results.", "values": {"filled_shells": {"Fe 3d": {"electrons_per_atom": 6.1, "centre_eV": -3.47, "lower_mark_eV": -5.9, "upper_mark_eV": -0.5}, "Pd 4d": {"electrons_per_atom": 8.5, "centre_eV": -2.63, "lower_mark_eV": -6.6, "upper_mark_eV": -0.9}, "Pt 5d": {"electrons_per_atom": 7.7, "centre_eV": -4.32, "lower_mark_eV": -7.9, "upper_mark_eV": -1.4}, "O 2p": {"electrons_per_atom": 4.9, "centre_eV": -4.85, "lower_mark_eV": -7.8, "upper_mark_eV": -1.5}}, "shares_within_0.3_eV_of_the_valence_band_top_percent": {"Pd 4d": 61, "O 2p": 17, "Fe 3d": 9, "Pt 5d": 6, "the rest": 7}, "shares_within_0.3_eV_of_the_conduction_band_bottom_percent": {"Pt 5d": 40, "O 2p": 30, "Pd 4d": 16, "Fe 3d": 1, "the rest": 13}, "shares_of_the_highest_filled_state_percent": {"Pd 4d": 61, "O 2p": 22, "Pt 5d": 8, "Fe 3d": 1, "the rest": 8}, "shares_of_the_lowest_empty_state_percent": {"Pt 5d": 40, "O 2p": 29, "Pd 4d": 17, "Fe 3d": 3, "the rest": 11}}, "structure": {"cell": {"a": 7.1, "b": 10.017, "c": 3.155}, "sites": [["Fe", "2a", 0, 0, 0], ["Pd", "2b", 0.5, 0, 0], ["Pt", "4f", 0.25, 0.25, 0.5], ["O", "4j", 0, 0.151, 0.5], ["O", "8p", 0.2113, 0.372, 0]], "relaxed_in": "r²SCAN+U (U = 2.5 eV on Fe)", "starting_structure": "a calculated one from the Open Quantum Materials Database"}, "ground_state": {"method": "r²SCAN+U", "program": "our DFT code", "energy_above_hull_meV_per_atom": 8, "magnetic_order": "antiferromagnetic"}, "notes_on_the_results": {"notes": ["The remaining notes are on the crystal's structure and ground state.", "The electrons with a U may settle in several states, and this is the lowest that a search found in this cell."]}, "run_times": {"this_property": ["Our DFT code, r²SCAN+U single point with density of states (20 atoms, 6×6×6 k-mesh, 12×12×12 k-mesh for the density of states, spin-polarised): 63 s on 16 vCPUs (AMD EPYC)."]}}